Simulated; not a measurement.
{"formula": "GdInF6", "space_group": "Fm-3m", "property": "relaxed structure and formation energy", "method": {"name": "r²SCAN", "program": "dft", "known_error": "On oxides and halides in our tests, it missed measured formation enthalpies by 0.07 eV per atom and volumes by 1% on average. Its competing phases and elements may have used any of our builds. Put on one zero, their energies agreed within 0.13 meV per atom in nine of ten, but about one magnetic run in fifty ended in another state."}, "notes": ["A learned potential took the relaxation's first steps, and DFT finished it. No distortion of lower symmetry was looked for, except any that an order of spins or orbitals brings, so the crystal may be unstable against one.", "The hull is built from a list of measured and predicted phases of these elements, in the same method. Most of those were relaxed by a learned potential and then loosely by DFT, which in a few left the potential's cell as it was.", "Our list of phases has no other structure of this formula, so none was compared.", "The gap of a halide in r²SCAN is typically 25 to 35% too narrow, by our tests.", "r²SCAN can choose the wrong magnetic order, or give one to a crystal that really has none."], "caution": "Some of these results are doubtful; see the notes after them.", "structure": {"cell": {"a": 8.583}, "sites": [["Gd", "4a", 0, 0, 0], ["In", "4b", 0.5, 0.5, 0.5], ["F", "24e", 0.2584, 0, 0]], "relaxed_in": "r²SCAN", "before_relaxation": {"source": "a calculated one from the Alexandria database", "space_group": "Fm-3m", "cell": {"a": 8.665}, "sites": [["Gd", "4a", 0, 0, 0], ["In", "4b", 0.5, 0.5, 0.5], ["F", "24e", 0.2575, 0, 0]]}}, "values": {"formation_energy_eV_per_atom": -3.536, "energy_above_hull_meV_per_atom": 71, "cohesive_energy_eV_per_atom": 5.0, "band_gap_eV": 6.17, "gap_is_direct": false, "least_direct_gap_eV": 6.37, "density_g_per_cm3": 4.06, "volume_Å3_per_atom": 19.76, "magnetic_order": "ferromagnetic", "kind_of_order_is_decided_in_this_method": false, "net_moment_μB_per_formula_unit": 7.0, "dimensions_of_bonding": 3, "is_polar": false, "nearest_neighbours_Å": {"In–F": 2.07, "Gd–F": 2.22}, "neighbours": {"Gd": "6 F at 2.22 Å [GdF₆ octahedron]", "In": "6 F at 2.07 Å [InF₆ octahedron]", "F": "1 In at 2.07 Å and 1 Gd at 2.22 Å"}, "lowest_mixture_of_other_formulas": [{"formula": "GdF3", "space_group": "Pnma", "share_of_atoms": 0.5, "formation_energy_eV_per_atom": -4.412, "structure_is_by_analogy": true}, {"formula": "InF3", "space_group": "R-3c", "share_of_atoms": 0.5, "formation_energy_eV_per_atom": -2.804, "structure_is_from": "the Materials Project"}], "energy_above_that_mixture_meV_per_atom": 71}, "notes_on_the_results": {"notes": ["The lowest orders that were compared lie within 1 meV per magnetic atom of each other, so in this method the crystal would order only below about 10 K, if at all, unless other pairs of spins couple more strongly.", "Through its 6 F, Gd shares corners with 6 In. Through its 6 F, In shares corners with 6 Gd.", "The formation energy is relative to ferromagnetic hcp Gd, tetragonal In and F₂ molecules.", "The relaxed crystal is itself among the listed phases, one from Alexandria.", "The magnetic order is undecided, since the lowest states are too close to rank with confidence.", "The gap depends on the order: in r²SCAN and on the same k-points, another state, with opposed spins and no net moment, has a gap that is 0.06 eV wider.", "The band gap is indirect, from L to Γ. Both edges of the gap belong to the majority spin. The least direct gap within one spin lies at Γ."]}, "run_times": {"relaxation_and_ground_state": ["The learned potential PET-OMat, first guess at the structure, which DFT may not use (8 atoms): 9 s on 4 vCPUs (AMD EPYC).", "r²SCAN single point, 6 runs (spin-polarised): from 7 s (8 atoms, 4×4×4 k-mesh, light settings) to 21 s (16 atoms, 108 k-points) on 4 vCPUs (Intel Xeon), summing to 68 s.", "r²SCAN relaxation (8 atoms, 4×4×4 k-mesh, spin-polarised, 5 steps): 10 s on 4 vCPUs (Intel Xeon).", "r²SCAN single point with band energies, 3 runs (8 atoms, 6×6×6 k-mesh, spin-polarised): from 10 s (bands at 16 k-points) to 14 s (bands at 32 k-points) on 4 vCPUs (Intel Xeon), summing to 34 s.", "Together these used 8.1 vCPU-minutes."]}}